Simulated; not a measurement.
{"formula": "ScZr2Ag", "space_group": "Pmma", "property": "electric field gradients and quadrupole couplings", "method": {"name": "r²SCAN", "program": "dft", "known_error": "In our tests on 74 crystals, 83 quadrupole couplings of various elements lay typically 10% from the measured ones, and within 25% four times in five, though small ones can be far off."}, "notes": ["The gradients are for atoms at rest. Vzz is the tensor's principal value of largest size. A coupling is the size of eQVzz/h, for the isotope's tabulated quadrupole moment Q (Stone, IAEA, INDC(NDS)-0833, 2021). A site's number counts its element's sites in the structure's order."], "caution": "Some of these results are doubtful; see the notes after them.", "structure": {"cell": {"a": 5.032, "b": 3.274, "c": 10.588}, "sites": [["Sc", "2e", 0.25, 0, 0.1372], ["Zr", "2e", 0.25, 0, 0.6684], ["Zr", "2f", 0.25, 0.5, 0.4069], ["Ag", "2f", 0.25, 0.5, 0.9045]], "relaxed_in": "r²SCAN", "starting_structure": "a calculated one from the Alexandria database"}, "values": {"sites": {"Sc": {"Vzz_1e21_V_per_m2": -1.94, "asymmetry": 0.22, "Vzz_axis": "along c", "isotope": "45Sc", "quadrupole_coupling_size_MHz": 10.3, "highest_NQR_line_MHz": 2.2}, "Zr1": {"Vzz_1e21_V_per_m2": 6.13, "asymmetry": 0.94, "isotope": "91Zr", "quadrupole_coupling_size_MHz": 26.1, "highest_NQR_line_MHz": 6.97}, "Zr2": {"Vzz_1e21_V_per_m2": 5.46, "asymmetry": 0.18, "isotope": "91Zr", "quadrupole_coupling_size_MHz": 23.2, "highest_NQR_line_MHz": 6.92}, "Ag": {"Vzz_1e21_V_per_m2": -0.39, "asymmetry": 0.1}}}, "ground_state": {"method": "r²SCAN", "program": "dft", "energy_above_hull_meV_per_atom": 44, "magnetic_order": "none"}, "notes_on_the_results": {"notes": ["At Zr1, Zr2 and Ag, a coarser mesh of k-points may change the gradient by up to a quarter, or by 0.04 × 10²¹ V/m² where it is small.", "Where the asymmetry is near 1, Vzz's sign and axis say little."]}, "run_times": {"this_property": ["r²SCAN single point with electric field gradients, 2 runs (8 atoms): 12 s (1,008 k-points) and 20 s (2,280 k-points) on 16 vCPUs (AMD EPYC)."]}}